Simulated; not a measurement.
{"material": "amorphous Si₀.₉Zn₀.₁O₁.₉ on InGaP₂", "family": "amorphous insulators on silicon, germanium and other cubic channels", "design": {"channel": "InGaP2", "host": "Si", "guest": "Zn", "share": 0.1, "nitrogen": 0}, "what": "one periodic stack of amorphous Si₀.₉Zn₀.₁O₁.₉ and InGaP₂(001), with two interfaces", "formula": "Ga24In24Zn5O109P40Si46", "method": "A stack is periodic, with two abrupt interfaces on InGaP₂(001), and has no native oxide, interlayer, hydrogen or fixed charge. Both of the channel's faces end in Ga and In. The insulator has just enough extra anions to take the electrons of the faces' cut bonds. The channel is an unstrained, ordered cell of eight atoms, and not a random alloy. The insulator was melted and quenched between the faces by the learned potential PET-MAD, with every mass set to 25 u, under restraints that keep the channel whole, its back bonds free of anions, the anions apart and the film unpolarised. Then r²SCAN relaxed it for up to about eight steps at one k-point, with the channel's inner planes held, and lined up the two sides by the potentials at their atoms. The insulator's edges are medians over 6 cells of the glass alone, which PET-MAD quenched and r²SCAN relaxed. They are from PBE0 with 1/ε∞ of exact exchange, in one snapshot of PET-MAD's zero-point and 300 K vibrations. The channel's edges are HSE06's at r²SCAN's lattice, with the valence edge raised as spin–orbit coupling raises r²SCAN's. The code is our DFT code, but for the channel's lattice and spin–orbit shift and the glass's ε∞, which are VASP's.", "check_against_measurements": {"summary": "This method failed its check, against internal photoemission from one group on 12 channels and photoemission from seven groups on silicon. Between channels, a change in the insulator's conduction edge over the channel's valence edge was 0.68 eV off (root mean square), where 0.5 was allowed and predicting no change gives 0.70. A change of insulator was 0.69 eV off for electrons, against 0.64, and 0.87 for holes, against 0.92. Without silica, both were about twice as far off as predicting no change. Against internal photoemission, the conduction edges of insulators other than silica lay 0.5 eV too low on silicon, on average, and 0.5 eV too high on germanium. Barriers for holes were 0.7 eV too high on average, and Al₂O₃'s and HfO₂'s on silicon 0.9 to 2.3 eV too high. Nine of the alloy channels weren't compared, SiGe among them. The channel's gap, which the barrier for electrons subtracts, is unchecked, as are the density, the permittivity and the bonds.", "properties": {}}, "caveats": ["The potential feels no long-range field, and it sets where the ions near the interface end up, and so the interface's dipole. Melting eight pairs again in r²SCAN moved their mean barriers by up to 0.7 eV, and the standard errors leave that out.", "A stack has a gap if r²SCAN gives it over 0.3 eV at its one k-point. The others are averaged in, and the mean is unsound if they are the majority.", "By our own rule, a cell is partly crystallised if its cations' strongest Bragg peak is over half a perfect crystal's. Glassy ones have 0.15 to 0.4 of it, and some lie between.", "The hybrid's gaps of these glasses can miss those of real films by about 2 eV either way. Silica's is 9.9 eV against a measured 8.9 (Afanas'ev and Stesmans, 2000)."], "this_stack": {"electron_barrier_ev": 2.177, "hole_barrier_ev": 4.985, "r2scan_gap_at_one_k_point_ev": 1.898}, "mean_of_all_stacks": {"electron_barrier_ev": 3.067, "hole_barrier_ev": 4.094, "percent_with_a_gap": 100.0}, "partly_crystallised": false, "strongest_bragg_peak_of_the_cations": 0.185, "mean_atom_of_the_channel_faces": {"bonds_to_insulator_anions": 2.25, "bonds_to_insulator_cations": 0.125, "bonds_along_the_face": 0.0, "share_with_under_four_bonds": 0.0}, "largest_force_left_ev_angstrom": 0.089, "quench_ps": 13.8, "structure_from_learned_potential": {"lattice_angstrom": [[11.355, 0.0, 0.0], [0.0, 11.355, 0.0], [0.0, 0.0, 33.061]], "sites_fractional": [["Ga", 0.0194, 0.06, 0.4345], ["In", 0.2575, 0.2651, 0.4203], ["Ga", 0.9949, 0.4985, 0.4406], ["In", 0.22, 0.7366, 0.4286], ["Ga", 0.5017, 0.9964, 0.4149], ["In", 0.7087, 0.2351, 0.4312], ["Ga", 0.4783, 0.4839, 0.421], ["In", 0.7894, 0.7623, 0.4338], ["P", 0.1014, 0.3812, 0.3854], ["P", 0.383, 0.1288, 0.3803], ["P", 0.1037, 0.8915, 0.392], ["P", 0.3795, 0.6341, 0.3847], ["P", 0.6067, 0.3673, 0.382], ["P", 0.8812, 0.1441, 0.3902], ["P", 0.6301, 0.8615, 0.3862], ["P", 0.8945, 0.6239, 0.3871], ["Ga", 0.9992, 0.2542, 0.3428], ["In", 0.2435, 0.9937, 0.3436], ["Ga", 0.9978, 0.7541, 0.3446], ["In", 0.2469, 0.5007, 0.3437], ["Ga", 0.4987, 0.2485, 0.3392], ["In", 0.7563, 0.0025, 0.3451], ["Ga", 0.5027, 0.7478, 0.343], ["In", 0.7523, 0.5028, 0.3451], ["P", 0.1144, 0.125, 0.3005], ["P", 0.3856, 0.375, 0.3005], ["P", 0.1144, 0.625, 0.3005], ["P", 0.3856, 0.875, 0.3005], ["P", 0.6144, 0.125, 0.3005], ["P", 0.8856, 0.375, 0.3005], ["P", 0.6144, 0.625, 0.3005], ["P", 0.8856, 0.875, 0.3005], ["Ga", 0.0, 0.0, 0.2576], ["In", 0.25, 0.25, 0.2576], ["Ga", 0.0, 0.5, 0.2576], ["In", 0.25, 0.75, 0.2576], ["Ga", 0.5, 0.0, 0.2576], ["In", 0.75, 0.25, 0.2576], ["Ga", 0.5, 0.5, 0.2576], ["In", 0.75, 0.75, 0.2576], ["P", 0.1144, 0.375, 0.2147], ["P", 0.3856, 0.125, 0.2147], ["P", 0.1144, 0.875, 0.2147], ["P", 0.3856, 0.625, 0.2147], ["P", 0.6144, 0.375, 0.2147], ["P", 0.8856, 0.125, 0.2147], ["P", 0.6144, 0.875, 0.2147], ["P", 0.8856, 0.625, 0.2147], ["Ga", 0.0, 0.25, 0.1717], ["In", 0.25, 0.0, 0.1717], ["Ga", 0.0, 0.75, 0.1717], ["In", 0.25, 0.5, 0.1717], ["Ga", 0.5, 0.25, 0.1717], ["In", 0.75, 0.0, 0.1717], ["Ga", 0.5, 0.75, 0.1717], ["In", 0.75, 0.5, 0.1717], ["P", 0.1144, 0.125, 0.1288], ["P", 0.3856, 0.375, 0.1288], ["P", 0.1144, 0.625, 0.1288], ["P", 0.3856, 0.875, 0.1288], ["P", 0.6144, 0.125, 0.1288], ["P", 0.8856, 0.375, 0.1288], ["P", 0.6144, 0.625, 0.1288], ["P", 0.8856, 0.875, 0.1288], ["Ga", 0.0016, 0.9988, 0.0861], ["In", 0.2574, 0.2483, 0.0844], ["Ga", 0.0042, 0.5007, 0.0874], ["In", 0.2441, 0.7571, 0.0828], ["Ga", 0.4938, 0.0035, 0.0857], ["In", 0.7435, 0.2486, 0.0839], ["Ga", 0.4924, 0.5025, 0.0845], ["In", 0.7484, 0.7548, 0.0883], ["P", 0.1269, 0.3904, 0.0459], ["P", 0.4026, 0.1352, 0.0409], ["P", 0.1042, 0.8806, 0.0389], ["P", 0.3806, 0.6292, 0.039], ["P", 0.5926, 0.365, 0.0409], ["P", 0.8853, 0.1223, 0.0418], ["P", 0.6213, 0.8808, 0.0455], ["P", 0.8962, 0.6394, 0.047], ["Ga", 0.0027, 0.2685, 0.0097], ["In", 0.2326, 0.0419, 0.0081], ["Ga", 0.9813, 0.7287, 0.9865], ["In", 0.2662, 0.4879, 0.9922], ["Ga", 0.4816, 0.3234, 0.9745], ["In", 0.7722, 0.9759, 0.9984], ["Ga", 0.5144, 0.7531, 0.0034], ["In", 0.7422, 0.5076, 0.0218], ["O", 0.4583, 0.2858, 0.7897], ["Si", 0.7963, 0.1937, 0.7587], ["O", 0.4863, 0.7157, 0.8488], ["O", 0.1385, 0.0738, 0.7484], ["O", 0.3723, 0.3729, 0.7236], ["Si", 0.7503, 0.2822, 0.6138], ["O", 0.128, 0.8673, 0.5053], ["Zn", 0.6007, 0.0903, 0.5011], ["Si", 0.2661, 0.2855, 0.6254], ["O", 0.3517, 0.4078, 0.4454], ["O", 0.2913, 0.7471, 0.902], ["O", 0.6195, 0.5971, 0.8992], ["Si", 0.1304, 0.9431, 0.6215], ["O", 0.5123, 0.7721, 0.675], ["O", 0.7129, 0.1749, 0.798], ["O", 0.3672, 0.6823, 0.6226], ["Si", 0.388, 0.6211, 0.8352], ["O", 0.1304, 0.1936, 0.8903], ["Si", 0.6532, 0.9523, 0.5736], ["Si", 0.0518, 0.4204, 0.713], ["Si", 0.9826, 0.8885, 0.5011], ["Si", 0.4501, 0.649, 0.6615], ["O", 0.6883, 0.1918, 0.6458], ["Si", 0.0174, 0.2846, 0.5859], ["O", 0.0951, 0.1827, 0.9729], ["O", 0.929, 0.3906, 0.9154], ["O", 0.1262, 0.171, 0.461], ["O", 0.1992, 0.551, 0.9402], ["Si", 0.407, 0.844, 0.4826], ["O", 0.9502, 0.5032, 0.733], ["Si", 0.3677, 0.2123, 0.8222], ["Si", 0.8912, 0.9276, 0.5905], ["O", 0.4878, 0.0092, 0.9028], ["O", 0.5394, 0.2185, 0.7086], ["Si", 0.8111, 0.4739, 0.7424], ["O", 0.2788, 0.8937, 0.77], ["O", 0.956, 0.0165, 0.4821], ["O", 0.6914, 0.4613, 0.5243], ["O", 0.0045, 0.0229, 0.9228], ["O", 0.8862, 0.7474, 0.6916], ["O", 0.9598, 0.8311, 0.8827], ["Zn", 0.0025, 0.7202, 0.7257], ["Si", 0.2101, 0.7776, 0.7869], ["O", 0.2585, 0.2688, 0.5133], ["Si", 0.6114, 0.7133, 0.8715], ["O", 0.5304, 0.2192, 0.9374], ["Si", 0.0322, 0.7467, 0.8513], ["O", 0.2404, 0.7371, 0.5619], ["Si", 0.9826, 0.8821, 0.9279], ["O", 0.7314, 0.5034, 0.7038], ["O", 0.1526, 0.8031, 0.6317], ["O", 0.3931, 0.954, 0.6472], ["O", 0.5361, 0.666, 0.5441], ["O", 0.8396, 0.4856, 0.4618], ["O", 0.9971, 0.9873, 0.616], ["O", 0.0815, 0.3906, 0.4814], ["O", 0.4436, 0.1902, 0.8611], ["O", 0.3817, 0.92, 0.4426], ["O", 0.1321, 0.2456, 0.6132], ["O", 0.5049, 0.4697, 0.9517], ["Si", 0.6844, 0.5233, 0.6581], ["Si", 0.8882, 0.4701, 0.9529], ["Si", 0.7169, 0.5287, 0.4818], ["O", 0.7779, 0.557, 0.7803], ["O", 0.6612, 0.156, 0.8756], ["O", 0.7286, 0.6485, 0.6424], ["O", 0.7212, 0.6745, 0.4913], ["Si", 0.6159, 0.5516, 0.9449], ["O", 0.2645, 0.3012, 0.8347], ["Si", 0.2706, 0.0287, 0.7581], ["O", 0.8476, 0.2819, 0.8515], ["O", 0.8801, 0.8548, 0.9628], ["O", 0.3593, 0.5928, 0.6943], ["Si", 0.0521, 0.1765, 0.7637], ["O", 0.8121, 0.3341, 0.7522], ["O", 0.7432, 0.1293, 0.7198], ["O", 0.4896, 0.3301, 0.5262], ["O", 0.7417, 0.4808, 0.9526], ["O", 0.6009, 0.521, 0.4543], ["Si", 0.8201, 0.6181, 0.8226], ["O", 0.6843, 0.2473, 0.4942], ["O", 0.0295, 0.4254, 0.6643], ["Si", 0.3526, 0.3511, 0.5385], ["O", 0.1652, 0.5765, 0.6178], ["Si", 0.6335, 0.3323, 0.53], ["O", 0.6043, 0.0847, 0.4455], ["O", 0.3082, 0.6831, 0.8013], ["O", 0.3289, 0.3216, 0.9862], ["O", 0.053, 0.3872, 0.8507], ["O", 0.6953, 0.8431, 0.5446], ["O", 0.3343, 0.1808, 0.6487], ["O", 0.1218, 0.5988, 0.4519], ["Si", 0.114, 0.1128, 0.9306], ["O", 0.1793, 0.0168, 0.6593], ["O", 0.6742, 0.279, 0.5728], ["O", 0.338, 0.718, 0.48], ["O", 0.136, 0.7201, 0.7516], ["O", 0.4654, 0.5147, 0.8141], ["O", 0.9443, 0.5978, 0.9552], ["O", 0.3103, 0.4854, 0.5294], ["Zn", 0.2749, 0.8768, 0.9312], ["Si", 0.5243, 0.9029, 0.6545], ["Si", 0.9196, 0.3969, 0.8673], ["O", 0.2319, 0.0335, 0.9418], ["Si", 0.5459, 0.4078, 0.8038], ["O", 0.591, 0.8919, 0.6123], ["O", 0.0207, 0.428, 0.5851], ["O", 0.7353, 0.4142, 0.6321], ["Si", 0.5633, 0.917, 0.9306], ["O", 0.848, 0.8174, 0.6161], ["O", 0.9379, 0.6966, 0.8176], ["Zn", 0.38, 0.6356, 0.5341], ["O", 0.851, 0.5136, 0.8539], ["O", 0.5679, 0.0415, 0.5512], ["Si", 0.4899, 0.3149, 0.7386], ["O", 0.0589, 0.2902, 0.7332], ["O", 0.9458, 0.6139, 0.6272], ["O", 0.3428, 0.0565, 0.7168], ["O", 0.627, 0.6506, 0.9808], ["O", 0.5486, 0.8279, 0.486], ["Si", 0.1314, 0.2693, 0.8486], ["O", 0.0891, 0.8096, 0.95], ["O", 0.2729, 0.3993, 0.6549], ["O", 0.0957, 0.6412, 0.8753], ["O", 0.9417, 0.8833, 0.5478], ["O", 0.0378, 0.233, 0.54], ["O", 0.92, 0.1283, 0.7637], ["Si", 0.5313, 0.1447, 0.8974], ["O", 0.0815, 0.196, 0.8107], ["O", 0.3283, 0.1036, 0.795], ["O", 0.4661, 0.8491, 0.9597], ["O", 0.6363, 0.3618, 0.8366], ["Si", 0.6215, 0.7477, 0.5193], ["O", 0.1277, 0.8206, 0.8249], ["Si", 0.7154, 0.2401, 0.8419], ["O", 0.5859, 0.4089, 0.7561], ["Si", 0.0393, 0.5109, 0.6244], ["Si", 0.2965, 0.4659, 0.6972], ["O", 0.7148, 0.7004, 0.8381], ["O", 0.9283, 0.7921, 0.4714], ["O", 0.6282, 0.8267, 0.8995], ["Si", 0.2219, 0.6242, 0.8999], ["O", 0.6611, 0.9952, 0.9521], ["O", 0.8989, 0.3854, 0.9923], ["Zn", 0.2295, 0.4932, 0.4773], ["Si", 0.225, 0.872, 0.5412], ["Si", 0.3136, 0.0533, 0.6689], ["O", 0.195, 0.9618, 0.5777], ["O", 0.1751, 0.4853, 0.7211], ["O", 0.5913, 0.002, 0.6818], ["Si", 0.8562, 0.7094, 0.6465], ["O", 0.8886, 0.2497, 0.6045], ["O", 0.3394, 0.3195, 0.5856], ["O", 0.5417, 0.5395, 0.655], ["O", 0.3515, 0.9077, 0.5226], ["Si", 0.1178, 0.2639, 0.5003], ["Si", 0.6403, 0.134, 0.6871], ["O", 0.7791, 0.0144, 0.5856], ["O", 0.3102, 0.5528, 0.8683], ["Si", 0.2299, 0.6999, 0.6105]]}, "structure_after_r2scan": {"lattice_angstrom": [[11.355, 0.0, 0.0], [0.0, 11.355, 0.0], [0.0, 0.0, 33.061]], "sites_fractional": [["Ga", 0.0208, 0.0527, 0.4355], ["In", 0.2585, 0.2594, 0.4216], ["Ga", 0.9955, 0.4948, 0.4395], ["In", 0.2199, 0.7315, 0.4294], ["Ga", 0.5024, 0.9922, 0.4157], ["In", 0.7106, 0.23, 0.4314], ["Ga", 0.4791, 0.4789, 0.4218], ["In", 0.7895, 0.7576, 0.4347], ["P", 0.1021, 0.3759, 0.3864], ["P", 0.3846, 0.1258, 0.3809], ["P", 0.1046, 0.888, 0.3927], ["P", 0.3805, 0.6313, 0.386], ["P", 0.6079, 0.3642, 0.3825], ["P", 0.8827, 0.1404, 0.3911], ["P", 0.6307, 0.8571, 0.3869], ["P", 0.8945, 0.6222, 0.3872], ["Ga", 0.998, 0.2521, 0.3429], ["In", 0.2429, 0.9927, 0.3438], ["Ga", 0.9976, 0.753, 0.3446], ["In", 0.2461, 0.4991, 0.3442], ["Ga", 0.4981, 0.2476, 0.3393], ["In", 0.755, 0.0009, 0.3454], ["Ga", 0.5011, 0.7462, 0.3429], ["In", 0.7515, 0.5016, 0.345], ["P", 0.1144, 0.125, 0.3005], ["P", 0.3856, 0.375, 0.3005], ["P", 0.1144, 0.625, 0.3005], ["P", 0.3856, 0.875, 0.3005], ["P", 0.6144, 0.125, 0.3005], ["P", 0.8856, 0.375, 0.3005], ["P", 0.6144, 0.625, 0.3005], ["P", 0.8856, 0.875, 0.3005], ["Ga", 0.0, 0.0, 0.2576], ["In", 0.25, 0.25, 0.2576], ["Ga", 0.0, 0.5, 0.2576], ["In", 0.25, 0.75, 0.2576], ["Ga", 0.5, 0.0, 0.2576], ["In", 0.75, 0.25, 0.2576], ["Ga", 0.5, 0.5, 0.2576], ["In", 0.75, 0.75, 0.2576], ["P", 0.1144, 0.375, 0.2147], ["P", 0.3856, 0.125, 0.2147], ["P", 0.1144, 0.875, 0.2147], ["P", 0.3856, 0.625, 0.2147], ["P", 0.6144, 0.375, 0.2147], ["P", 0.8856, 0.125, 0.2147], ["P", 0.6144, 0.875, 0.2147], ["P", 0.8856, 0.625, 0.2147], ["Ga", 0.0, 0.25, 0.1717], ["In", 0.25, 0.0, 0.1717], ["Ga", 0.0, 0.75, 0.1717], ["In", 0.25, 0.5, 0.1717], ["Ga", 0.5, 0.25, 0.1717], ["In", 0.75, 0.0, 0.1717], ["Ga", 0.5, 0.75, 0.1717], ["In", 0.75, 0.5, 0.1717], ["P", 0.1144, 0.125, 0.1288], ["P", 0.3856, 0.375, 0.1288], ["P", 0.1144, 0.625, 0.1288], ["P", 0.3856, 0.875, 0.1288], ["P", 0.6144, 0.125, 0.1288], ["P", 0.8856, 0.375, 0.1288], ["P", 0.6144, 0.625, 0.1288], ["P", 0.8856, 0.875, 0.1288], ["Ga", 0.0022, 0.9974, 0.0858], ["In", 0.2578, 0.2475, 0.0847], ["Ga", 0.0049, 0.4997, 0.0873], ["In", 0.2455, 0.7561, 0.0833], ["Ga", 0.4945, 0.0027, 0.086], ["In", 0.7464, 0.2461, 0.0844], ["Ga", 0.4938, 0.5014, 0.0844], ["In", 0.749, 0.7539, 0.0882], ["P", 0.1283, 0.3895, 0.0454], ["P", 0.4047, 0.1348, 0.0411], ["P", 0.1061, 0.8781, 0.0386], ["P", 0.3815, 0.628, 0.0389], ["P", 0.5941, 0.3613, 0.0414], ["P", 0.8859, 0.12, 0.0413], ["P", 0.6216, 0.8807, 0.0453], ["P", 0.8974, 0.6386, 0.0467], ["Ga", 0.004, 0.2659, 0.0099], ["In", 0.2326, 0.0433, 0.0088], ["Ga", 0.9857, 0.7268, 0.9868], ["In", 0.2699, 0.4853, 0.9918], ["Ga", 0.4836, 0.3199, 0.9759], ["In", 0.7751, 0.9708, 0.9979], ["Ga", 0.5153, 0.7519, 0.0036], ["In", 0.7441, 0.5047, 0.0223], ["O", 0.4628, 0.278, 0.7897], ["Si", 0.8001, 0.187, 0.7592], ["O", 0.4878, 0.7099, 0.8469], ["O", 0.1423, 0.0664, 0.7503], ["O", 0.3764, 0.3628, 0.7238], ["Si", 0.7534, 0.2714, 0.6142], ["O", 0.1314, 0.8598, 0.5062], ["Zn", 0.6057, 0.0838, 0.5017], ["Si", 0.2701, 0.2778, 0.6256], ["O", 0.3527, 0.402, 0.4464], ["O", 0.2923, 0.7453, 0.9004], ["O", 0.6146, 0.5938, 0.8997], ["Si", 0.1338, 0.9347, 0.6225], ["O", 0.5167, 0.763, 0.6758], ["O", 0.7163, 0.1693, 0.7983], ["O", 0.37, 0.6744, 0.6239], ["Si", 0.3895, 0.6144, 0.834], ["O", 0.1377, 0.1912, 0.8912], ["Si", 0.657, 0.944, 0.5742], ["Si", 0.0568, 0.413, 0.7144], ["Si", 0.9858, 0.8821, 0.5021], ["Si", 0.4538, 0.6403, 0.6623], ["O", 0.6921, 0.1799, 0.6461], ["Si", 0.0204, 0.2767, 0.5867], ["O", 0.0977, 0.1763, 0.9735], ["O", 0.9303, 0.3873, 0.916], ["O", 0.1284, 0.1632, 0.4621], ["O", 0.2029, 0.5502, 0.9398], ["Si", 0.4099, 0.8384, 0.4836], ["O", 0.9553, 0.4961, 0.7344], ["Si", 0.3713, 0.207, 0.8226], ["Si", 0.895, 0.9193, 0.5915], ["O", 0.4896, 0.0088, 0.903], ["O", 0.544, 0.2088, 0.7089], ["Si", 0.8154, 0.4673, 0.7428], ["O", 0.2851, 0.8869, 0.7702], ["O", 0.959, 0.0109, 0.4838], ["O", 0.6955, 0.4542, 0.5255], ["O", 0.0111, 0.0185, 0.9219], ["O", 0.882, 0.7362, 0.6933], ["O", 0.9648, 0.827, 0.882], ["Zn", 0.0018, 0.7147, 0.7262], ["Si", 0.2132, 0.7714, 0.7859], ["O", 0.2622, 0.2597, 0.5145], ["Si", 0.6104, 0.7083, 0.8711], ["O", 0.5355, 0.2196, 0.9377], ["Si", 0.0352, 0.742, 0.8506], ["O", 0.2425, 0.7294, 0.5629], ["Si", 0.9879, 0.8781, 0.9274], ["O", 0.737, 0.4968, 0.7039], ["O", 0.1564, 0.795, 0.633], ["O", 0.3975, 0.9459, 0.6488], ["O", 0.5384, 0.6598, 0.5459], ["O", 0.841, 0.4791, 0.4623], ["O", 0.0002, 0.9789, 0.6175], ["O", 0.0844, 0.3828, 0.4827], ["O", 0.4467, 0.1895, 0.8618], ["O", 0.3839, 0.9166, 0.4445], ["O", 0.1356, 0.2386, 0.6141], ["O", 0.5064, 0.4687, 0.9545], ["Si", 0.6878, 0.5138, 0.6582], ["Si", 0.8895, 0.4685, 0.9532], ["Si", 0.7187, 0.5213, 0.4826], ["O", 0.7807, 0.5507, 0.7805], ["O", 0.6644, 0.1538, 0.876], ["O", 0.7317, 0.6378, 0.6414], ["O", 0.7232, 0.6668, 0.4925], ["Si", 0.6166, 0.5505, 0.9458], ["O", 0.2677, 0.2967, 0.8338], ["Si", 0.2752, 0.0224, 0.7589], ["O", 0.8515, 0.278, 0.8516], ["O", 0.8849, 0.8523, 0.962], ["O", 0.3641, 0.5837, 0.6954], ["Si", 0.0557, 0.1693, 0.7653], ["O", 0.8157, 0.3276, 0.7525], ["O", 0.748, 0.1219, 0.7204], ["O", 0.4935, 0.323, 0.5272], ["O", 0.7432, 0.4805, 0.9525], ["O", 0.5999, 0.5133, 0.4567], ["Si", 0.8223, 0.6126, 0.8227], ["O", 0.6885, 0.2404, 0.4951], ["O", 0.0341, 0.4172, 0.6658], ["Si", 0.3561, 0.3434, 0.5388], ["O", 0.1689, 0.5684, 0.619], ["Si", 0.6377, 0.3251, 0.5306], ["O", 0.6051, 0.0808, 0.4462], ["O", 0.3088, 0.6743, 0.7998], ["O", 0.3293, 0.3183, 0.9851], ["O", 0.0571, 0.3826, 0.8515], ["O", 0.6991, 0.8339, 0.5458], ["O", 0.3382, 0.1728, 0.6489], ["O", 0.1219, 0.5939, 0.4531], ["Si", 0.12, 0.108, 0.931], ["O", 0.1834, 0.0085, 0.6602], ["O", 0.6776, 0.2699, 0.5734], ["O", 0.3406, 0.7125, 0.4811], ["O", 0.1387, 0.7184, 0.7497], ["O", 0.467, 0.5075, 0.8132], ["O", 0.9471, 0.5956, 0.9555], ["O", 0.3125, 0.4774, 0.5299], ["Zn", 0.2818, 0.8711, 0.9325], ["Si", 0.5288, 0.8941, 0.6555], ["Si", 0.9235, 0.3926, 0.8679], ["O", 0.2373, 0.029, 0.9422], ["Si", 0.5488, 0.4016, 0.8032], ["O", 0.5948, 0.8848, 0.6132], ["O", 0.0221, 0.4203, 0.5868], ["O", 0.7375, 0.4024, 0.6333], ["Si", 0.5632, 0.9138, 0.9301], ["O", 0.8527, 0.8095, 0.6175], ["O", 0.9392, 0.6921, 0.8173], ["Zn", 0.3848, 0.626, 0.5328], ["O", 0.8549, 0.509, 0.8541], ["O", 0.5722, 0.0332, 0.5517], ["Si", 0.4946, 0.3058, 0.7385], ["O", 0.0639, 0.2833, 0.7349], ["O", 0.9508, 0.6063, 0.6297], ["O", 0.3456, 0.0525, 0.7175], ["O", 0.6291, 0.6515, 0.9808], ["O", 0.5513, 0.8203, 0.4873], ["Si", 0.1357, 0.2649, 0.8493], ["O", 0.0941, 0.8055, 0.9494], ["O", 0.2762, 0.391, 0.6555], ["O", 0.0985, 0.6359, 0.8743], ["O", 0.9468, 0.8751, 0.5491], ["O", 0.0413, 0.2255, 0.5411], ["O", 0.9235, 0.1219, 0.7648], ["Si", 0.5347, 0.1436, 0.898], ["O", 0.0838, 0.1892, 0.8123], ["O", 0.333, 0.0963, 0.7961], ["O", 0.4646, 0.8466, 0.9591], ["O", 0.6404, 0.3579, 0.836], ["Si", 0.6241, 0.7397, 0.5203], ["O", 0.1306, 0.8144, 0.8236], ["Si", 0.7193, 0.2362, 0.8419], ["O", 0.5891, 0.4018, 0.7556], ["Si", 0.0432, 0.5028, 0.6259], ["Si", 0.3009, 0.4569, 0.6978], ["O", 0.7165, 0.6933, 0.8387], ["O", 0.9293, 0.7867, 0.4725], ["O", 0.625, 0.8235, 0.8982], ["Si", 0.2248, 0.6213, 0.8991], ["O", 0.6622, 0.9893, 0.9519], ["O", 0.8996, 0.3838, 0.9927], ["Zn", 0.2289, 0.4862, 0.4775], ["Si", 0.2283, 0.864, 0.5422], ["Si", 0.3174, 0.0462, 0.6695], ["O", 0.1984, 0.9536, 0.5789], ["O", 0.1805, 0.4773, 0.7223], ["O", 0.5964, 0.9914, 0.6833], ["Si", 0.8577, 0.7005, 0.6474], ["O", 0.8924, 0.2404, 0.6057], ["O", 0.344, 0.3129, 0.5863], ["O", 0.5452, 0.5305, 0.6557], ["O", 0.3552, 0.9001, 0.5243], ["Si", 0.1211, 0.2562, 0.5011], ["Si", 0.6453, 0.1238, 0.6877], ["O", 0.7827, 0.0056, 0.5867], ["O", 0.313, 0.5483, 0.8678], ["Si", 0.233, 0.692, 0.6112]]}, "definitions": "The barrier for holes is the channel's valence edge less the insulator's, and that for electrons is the insulator's conduction edge less the channel's. By our own rule, the glass's valence edge passes over one filled level for every 20 anions, which in oxides usually puts it 0.2 to 0.7 eV under the highest, and with nitrogen can put it further. Its conduction edge passes over up to as many empty levels that are spread over fewer than ten atoms.", "run_times": ["r²SCAN and HSE06 on the channel's crystal in our DFT code (8 atoms): 85 s on 16 vCPUs (Intel Xeon).", "melt, quench and vibrations of the glass with PET-MAD, 6 runs (116 atoms): 1,247 to 2,965 s each on 4 vCPUs (AMD EPYC, Intel Xeon).", "r²SCAN relaxation of the glass in our DFT code, 6 runs (116 atoms): 167 to 259 s each on 16 vCPUs (AMD EPYC, Intel Xeon).", "levels of the glass in our DFT code, once with HSE06 and twice with dielectric-dependent PBE0, 6 runs (116 atoms): 216 to 389 s each on 16 vCPUs (AMD EPYC, Intel Xeon).", "melt and quench of the insulator on the channel with PET-MAD, 10 runs (248 atoms): 866 to 2,378 s each on 16 vCPUs (AMD EPYC, Intel Xeon).", "r²SCAN relaxation of the stack in our DFT code, 10 runs (248 atoms): 156 to 440 s each on 16 vCPUs (AMD EPYC, Intel Xeon)."]}